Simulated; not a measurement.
{"formula": "Ta5N6", "space_group": "P6_3/mcm", "property": "vacancy", "of": {"defect": "Ta vacancy", "site": ["Ta", "4d", "1/3", "2/3", 0], "charge": 0}, "method": {"name": "r²SCAN supercell, relaxed in a fixed cell", "program": "dft", "known_error": "In 25 pure metals the vacancy's energy was 0.3 eV from the measured one on average and up to 1.1 eV off; no alloy or metallic compound was checked, and of magnetic compounds only two oxides, whose O vacancies were 0.3 and 0.9 eV too high."}, "notes": ["It is in a supercell of 88 atoms that repeats every 10.4 Å.", "An element's sites are numbered in the order in which the structure lists them.", "The values leave out spin–orbit coupling."], "values": {"formation_energy_with_its_atom_put_in_its_element_eV": -0.17, "the_same_with_no_atom_moved_eV": 2.25, "element_as": "bcc Ta (space group Im-3m)", "change_of_net_moment_muB": 0.0}, "structure": {"cell": {"a": 5.185, "c": 10.421}, "sites": [["Ta", "4d", "1/3", "2/3", 0], ["Ta", "6g", 0.3241, 0, 0.25], ["N", "12k", 0.3414, 0, 0.6214]], "relaxed_in": "r²SCAN", "starting_structure": "a measured one from the Crystallography Open Database"}, "ground_state": {"method": "r²SCAN", "program": "dft", "energy_above_hull_meV_per_atom": 18, "magnetic_order": "none"}, "notes_on_the_results": {"notes": ["Of the sites that DFT relaxed, the cheapest is Ta1. Since its energy is below zero, the perfect crystal would give up some Ta to the element.", "Relaxing moves the nearest atoms: 6 N by 0.05 Å outwards on average.", "A learned potential (PET-OMat) gave DFT its first guesses, and found no other low minimum by pushing the atoms around this vacancy. From the undistorted crystal, DFT reached the same energy. Also relaxed: Ta2, 2.03 eV higher (its largest move is Ta's 0.18 Å)."]}, "run_times": {"this_property": ["The learned potential PET-OMat, relaxations of a supercell with a vacancy (87 atoms, 2 defect positions): 33 s on 16 vCPUs (AMD EPYC).", "r²SCAN relaxation in a fixed cell, 4 runs (3×3×3 k-mesh): from 55 s (87 atoms, 5 steps) to 1.7 min (87 atoms, 7 steps) on 16 vCPUs (AMD EPYC), summing to 4.7 min.", "r²SCAN single point, 10 runs: from 8 s (22 atoms, 864 k-points) to 2.5 min (87 atoms, 6×6×6 k-mesh) on 16 vCPUs (AMD EPYC), summing to 12 min.", "r²SCAN single point (22 atoms, 108 k-points): 11 s on 4 vCPUs (AMD EPYC).", "Together these used 4.6 vCPU-hours.", "Its runs, timed or not, include those on the perfect crystal, but not any shared ones behind its element's energy."]}}